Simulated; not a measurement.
{"formula": "Ba2CaAl2As4", "space_group": "C2/m", "property": "dielectric response", "method": {"name": "r²SCAN perturbation theory for the field, and r²SCAN+rVV10 finite displacements for the vibrations, at 0 K", "program": "dft", "known_error": "In our tests against measurements, in r²SCAN, electronic permittivities of main-group and closed-shell compounds were typically 4% too high (65 crystals), and static ones under 20 were 4% off (85, mostly measured at room temperature)."}, "notes": ["In our tests on crystals that have gaps under 1.5 eV and no Pb or Bi, the electronic permittivity was up to 40% off.", "The indices and the reflectance, at normal incidence, hold well below the gap and above the vibrations, and the polarisability is by Clausius and Mossotti's relation. A single permittivity is a mean over directions, and the single index and the reflectance follow from the mean electronic permittivity. The principal indices are listed lowest first, and the birefringence is their spread.", "Tensors have x along a and y in the plane of a and b, and a Born tensor is that of the atom at its site's listed position, with a row for each direction of the field. An element's sites are numbered in the structure's order.", "The listed frequencies are harmonic, at Γ and transverse, with each degenerate set given once. Stability away from Γ wasn't calculated."], "caution": "Some of these results are doubtful; see the notes after them.", "structure": {"cell": {"a": 15.914, "b": 4.129, "c": 7.767, "beta": 109.65}, "sites": [["Ba", "4i", 0.1235, 0, 0.5445], ["Ca", "2a", 0, 0, 0], ["Al", "4i", 0.3296, 0, 0.0231], ["As", "4i", 0.2106, 0, 0.181], ["As", "4i", 0.475, 0, 0.2502]], "relaxed_in": "r²SCAN+rVV10", "starting_structure": "a calculated one from the Alexandria database"}, "values": {"static_permittivity": 16.7, "electronic_permittivity": 8.96, "ionic_permittivity": 7.77, "refractive_index": 2.99, "principal_refractive_indices": [2.899, 3.036, 3.041], "birefringence": 0.142, "reflectance_below_the_gap": 0.249, "electronic_polarisability_Å3_per_formula_unit": 41.7, "static_permittivity_tensor": [[16.2, 0, 1.4], [0, 17.3, 0], [1.4, 0, 16.7]], "electronic_permittivity_tensor": [[8.63, 0, 0.37], [0, 9.22, 0], [0.37, 0, 9.02]], "born_charges_e": [{"site": "Ba", "mean": 2.79, "tensor": [[2.34, 0, 0.26], [0, 2.69, 0], [0.29, 0, 3.35]]}, {"site": "Ca", "mean": 2.2, "tensor": [[2.82, 0, -0.56], [0, 2.22, 0], [-0.89, 0, 1.57]]}, {"site": "Al", "mean": 2.05, "tensor": [[2.3, 0, 0.59], [0, 2.46, 0], [0.88, 0, 1.37]]}, {"site": "As1", "mean": -2.87, "tensor": [[-2.94, 0, -0.01], [0, -3.26, 0], [-0.18, 0, -2.4]]}, {"site": "As2", "mean": -3.07, "tensor": [[-3.12, 0, -0.56], [0, -3.0, 0], [-0.55, 0, -3.1]]}], "infrared_active_frequencies_cm-1": [77, 81, 98, 108, 122, 155, 181, 199, 218, 263, 294, 369], "permittivity_that_each_adds": [0.37, 1.15, 1.66, 0.17, 1.07, 0.92, 0.11, 0.74, 0.4, 0.63, 0.28, 0.28], "other_optical_frequencies_cm-1": [56, 73, 92, 105, 117, 125, 135, 165, 188, 236, 268, 383], "highest_polar_longitudinal_frequency_cm-1": 388}, "ground_state": {"method": "r²SCAN+rVV10", "program": "dft", "energy_above_hull_meV_per_atom": 5, "magnetic_order": "none"}, "notes_on_the_results": {"notes": ["The least direct gap is only 0.62 eV in r²SCAN+rVV10, whose gaps are usually too narrow, so the electronic permittivity and the figures that grow with it may be too large. In our tests r²SCAN's ε∞ was 7% above measurement in GaAs, but 29% in Cu₂O, whose band edge has d states.", "Of the 7.77 that the ions add to the mean permittivity, 1.66 comes from the vibration at 98 cm⁻¹ (kinetic energy 53% As and 39% Ba), 1.15 from that at 81 cm⁻¹ (51% Ba, 37% As and 10% Al) and 1.07 from that at 122 cm⁻¹ (54% As and 39% Ba). The lowest vibration that adds 0.1 or more is at 77 cm⁻¹ (40% As, 38% Ba and 12% Al), and adds 0.37. The polar vibrations' mean frequency, weighted by what each adds and taken over inverse squares, is 116 cm⁻¹.", "The lowest optical vibration's kinetic energy is 98% Ba, and the highest one's 86% Al and 14% As.", "The structure's symmetry forbids piezoelectricity.", "The remaining notes are on the crystal's structure and ground state.", "At its size, the gap in r²SCAN+rVV10 is typically 20 to 40% too narrow, by our tests, and can be under half the real one."]}, "run_times": {"this_property": ["r²SCAN+rVV10 finite-difference Γ-point phonons with their ground state (9 atoms, 160 k-points): 1.9 min on 16 vCPUs (AMD EPYC).", "r²SCAN DFPT permittivity and Born charges with their ground state (9 atoms, 160 k-points, further k-points of its own for the field's response): 68 s on 16 vCPUs (AMD EPYC).", "Together these used 49 vCPU-minutes."]}}